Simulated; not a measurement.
{"formula": "Mn2FeNi", "space_group": "P4mm", "property": "optical response and colour of a metal", "method": {"name": "r²SCAN", "program": "dft", "known_error": "In our tests on 21 metals, its reflectance near 633 nm missed the measured one by 4 percentage points in the median, but by 19 to 28 in copper, TiN and AuAl₂, and in an earlier test by 38 in VN."}, "notes": ["The spectrum is that of independent particles, without local fields or spin–orbit coupling. The free electrons' damping isn't calculated, but taken as 0.1 eV. The transitions between bands are smeared by 0.1 eV, and their lifetimes, which would smooth peaks and dips, are left out.", "A reflectance is a flat surface's at normal incidence, and the colour is that of its mirror reflection in daylight. They and ε are means over polarisations. The film is free-standing and has that mean ε, and the sunlight is AM1.5G. The sphere is far smaller than the wavelength, and a value for a range is a mean over photon energy.", "These are the figures of the magnetic order that is given, and can change much with that order. The plasma energy and colour can be far off if the moments are false.", "The lowest plasmon is taken as the first energy at which ε₁ rises through zero with an ε₂ under 2, or under 5 if that zero is sharp. The strongest peak of energy loss can lie far higher. Over 8 eV ε₁ often grazes zero, so the plasmon can be many eV wide, and another zero could have counted. Its energy hasn't been tested against measurement.", "The remaining notes are on the crystal's structure and ground state.", "r²SCAN puts the magnetic metals Cr, Fe and Co too low in energy beside many of their compounds, so one that has been made can seem unstable, most of all where that element is among its competing phases.", "r²SCAN can give a metal moments that are too large, or that the real one lacks, and can choose the wrong order.", "r²SCAN's large moments on Mn made several metals' volumes over 5% too large in our tests."], "caution": "The crystal's structure or ground state is in some doubt; see the notes after the results.", "values": {"unscreened_plasma_energy_of_free_electrons_eV": 3.07, "least_unscreened_plasma_energy_over_polarisations_eV": 1.37, "polarisation_of_plasmon_and_onset": "across c", "lowest_plasmon_eV": 12.54, "interband_onset_eV": null, "reflectance_percent": {"450 nm": 53, "550 nm": 58, "633 nm": 66, "650 nm": 66}, "permittivity_at_633_nm": {"ε1": -9.6, "ε2": 26}, "interband_ε2": {"0.5 eV": 98, "0.75 eV": 71, "1 eV": 51, "1.25 eV": 42, "1.5 eV": 32, "2 eV": 24, "3 eV": 14, "5 eV": 6.4}, "plasmonic_quality_−ε1/ε2_at_633_nm": 0.36, "colour_CIELAB": {"L*": 81, "a*": 3, "b*": 6, "C*": 6}, "sunlight_absorbed_by_an_opaque_piece_percent": 37, "daylight_through_a_10_nm_film_percent": 22, "width_of_hyperbolic_range_eV": 0.0, "absorption_of_a_small_sphere_in_water_um2_per_um3": {"400 to 700 nm": 15, "700 to 1350 nm": 3.8}, "mean_interband_ε2_from_800_to_2500_nm": 56}, "structure": {"cell": {"a": 2.734, "c": 6.821}, "sites": [["Mn", "1a", 0, 0, 0], ["Mn", "1b", 0.5, 0.5, 0.2782], ["Fe", "1a", 0, 0, 0.5324], ["Ni", "1b", 0.5, 0.5, 0.7553]], "relaxed_in": "r²SCAN", "starting_structure": "a calculated one from the Alexandria database"}, "ground_state": {"method": "r²SCAN", "program": "dft", "energy_above_hull_meV_per_atom": 58, "magnetic_order": "antiferromagnetic"}, "notes_on_the_results": {"notes": ["The free electrons' plasma energy is 3.07 eV (3.6 across c and 1.4 along c). The plasmon is given for light polarised across c, where the crystal conducts best. That polarisation's ε₁ first rises through zero at 0.63 eV, but with an ε₂ of 54 that is too damped to count as a plasmon. The lowest zero that is sharp, or has little loss, is the plasmon at 12.54 eV.", "Up to 8 eV, the mean ε₂ of the transitions between bands has a local peak of 99 at 0.5 eV. For light polarised across c, the ε₂ of the transitions between bands is already over 1 at 0.3 eV, the lowest energy that is looked at, so no onset is given. A clear window, in which it stays under 1 just above the plasmon, is looked for only where the plasmon lies under 5 eV.", "At 633 nm, depending on the polarisation, it reflects 67% across c and 64% along c, a contrast of 3 points.", "The absorption of a small sphere of it in water has no strong, clear peak between 0.5 and 5 eV, but rises to 83 μm² per μm³ by 5 eV. The sphere's plasmon needs ε₁ near −3.5 and a small ε₂.", "From 2.63 eV to 3.11 eV, ε₁ is negative for one polarisation and positive for another, and that is the widest of several such stretches. But to count as hyperbolic it has to be larger in size than ε₂ in both, and no such range is 0.05 eV wide. Within that stretch it comes nearest at 2.88 eV, where ε is −4.3 + 14i across c and 0.87 + 14i along c.", "The remaining notes are on the crystal's structure and ground state.", "The crystal's relaxation moved far from the starting structure.", "The crystal's relaxation began in space group Pmm2 with 4 atoms in the primitive cell, and ended within 0.03 Å of the higher symmetry of space group P4mm."]}, "run_times": {"this_property": ["r²SCAN single point with independent-particle optics (8 atoms, 900 k-points, 450-point k-mesh for the optics, 139 bands, k·p interpolation between the k-points, spin-polarised): 8.1 min on 4 vCPUs (Intel Xeon)."]}}